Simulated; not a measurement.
{"material": "amorphous La₀.₇Si₀.₃O₁.₆₅ on monolayer MoS₂", "family": "amorphous insulators on monolayer channels", "design": {"channel": "MoS2", "host": "La", "guest": "Si", "share": 0.3, "nitrogen": 0}, "what": "one periodic stack of amorphous La₀.₇Si₀.₃O₁.₆₅ and monolayer MoS₂, with two interfaces", "formula": "La28Mo12H8O70S24Si12", "method": "A stack is periodic, with one perfect trigonal prismatic sheet of 12 formula units between the two faces of a film of the insulator. The film was melted and quenched alone by the learned potential PET-MAD, with every mass set to 25 u, and four hydrogens on each face, which extra anions balance (two H₂O in an oxide). Restraints kept it within 21 Å, the anions apart, and each hydrogen on an anion near its face. That potential, with D3's dispersion, laid the sheet on the film and set the stack's height. Then r²SCAN+rVV10 relaxed its atoms for up to about eight steps at Γ, and r²SCAN at one other k-point lined up the sheet and the film's middle by the potentials at their atoms. The insulator's edges are medians over 6 cells of the glass alone, which PET-MAD quenched and r²SCAN relaxed. They are from PBE0 with 1/ε∞ of exact exchange, in one snapshot of PET-MAD's zero-point and 300 K vibrations. The sheet is cut from the 2H crystal, as r²SCAN+rVV10 relaxes that. Its edges are the free sheet's in HSE06, each moved as spin–orbit coupling moves r²SCAN's. The code is our DFT code, but for the crystal, the spin–orbit shifts and the glass's ε∞, which are VASP's.", "check_against_measurements": {"summary": "This method failed its check, against 20 barriers for holes by photoemission on MoS₂ and WS₂ of one or more layers. A change of insulator was 1.31 eV off (root mean square), where 0.5 was allowed and predicting no change gives 1.28. The values were 1.0 eV off, and the worst, one each of TiO₂ and ZnO, 2.5 eV. Three changes of channel on silica were 0.95 eV off, against 0.57. Six conduction edges by internal photoemission were from 0.4 eV too low to 1.4 eV too high. These figures are from before hydrogen was tethered to the anions in the melt. The channel's gap, which the barrier for electrons subtracts, is unchecked, as are the density, the permittivity and the bonds.", "properties": {}}, "caveats": ["The barriers rest on the dipoles of the film's faces, which the potential and the assumed amount of hydrogen set, and the standard errors leave that out. The potential feels no long-range field, and nothing keeps a film unpolarised. So a stack's barriers are for the film's middle, between faces whose own can differ by 2 eV. An insulator that is grown on a sheet may meet it quite differently, and its screening of the sheet's gap isn't included.", "A stack has a gap if r²SCAN gives it over 0.3 eV at its one k-point. The others are averaged in, and the mean is unsound if they are the majority.", "By our own rule, a cell is partly crystallised if its cations' strongest Bragg peak is over half a perfect crystal's. Glassy ones have 0.15 to 0.4 of it, and some lie between.", "The hybrid's gaps of these glasses can miss those of real films by about 2 eV either way. Silica's is 9.9 eV against a measured 8.9 (Afanas'ev and Stesmans, 2000).", "The quick quench leaves defects in some films, such as molecules of water, or silicon with under four anions."], "this_stack": {"electron_barrier_ev": 3.875, "hole_barrier_ev": 0.067, "r2scan_gap_at_one_k_point_ev": 1.184}, "mean_of_all_stacks": {"electron_barrier_ev": 3.73, "hole_barrier_ev": 0.213, "percent_with_a_gap": 93.75}, "partly_crystallised": false, "strongest_bragg_peak_of_the_cations": 0.269, "closest_pair_across_without_hydrogen": {"atoms": "S–O", "angstrom": 2.95}, "hydrogens_on_no_anion": 0, "oxygens_with_two_or_more_hydrogens": 1, "silicons_with_under_four_anions": 0, "quench_ps": 14.1, "structure_from_learned_potential": {"lattice_angstrom": [[11.0, 0.0, 0.0], [-5.5, 9.526, 0.0], [0.0, 0.0, 25.966]], "sites_fractional": [["Mo", 0.1738, 0.6546, 0.0565], ["S", 0.8396, 0.3215, 0.9965], ["S", 0.8407, 0.3211, 0.1161], ["Mo", 0.3407, 0.9879, 0.0567], ["S", 0.0074, 0.6551, 0.9971], ["S", 0.0079, 0.6537, 0.117], ["Mo", 0.1753, 0.1544, 0.0558], ["S", 0.8425, 0.8203, 0.9988], ["S", 0.8392, 0.821, 0.1162], ["Mo", 0.3397, 0.4861, 0.0547], ["S", 0.0073, 0.1539, 0.9961], ["S", 0.0082, 0.1546, 0.115], ["Mo", 0.5071, 0.8219, 0.0554], ["S", 0.1727, 0.4886, 0.9957], ["S", 0.1749, 0.4879, 0.1154], ["Mo", 0.5074, 0.3212, 0.0559], ["S", 0.1741, 0.9866, 0.9968], ["S", 0.1757, 0.9899, 0.1167], ["Mo", 0.6737, 0.6518, 0.0557], ["S", 0.3407, 0.3197, 0.9953], ["S", 0.3407, 0.3221, 0.1154], ["Mo", 0.8399, 0.9884, 0.0563], ["S", 0.5082, 0.655, 0.9953], ["S", 0.5079, 0.6539, 0.113], ["Mo", 0.6734, 0.1547, 0.0564], ["S", 0.3394, 0.8214, 0.9964], ["S", 0.3412, 0.821, 0.1165], ["Mo", 0.8402, 0.4879, 0.0567], ["S", 0.5068, 0.1538, 0.9965], ["S", 0.5073, 0.1555, 0.1162], ["Mo", 0.0096, 0.8211, 0.0576], ["S", 0.6745, 0.487, 0.9961], ["S", 0.6726, 0.4873, 0.1161], ["Mo", 0.007, 0.3214, 0.0557], ["S", 0.6744, 0.9888, 0.9961], ["S", 0.6731, 0.9873, 0.116], ["O", 0.863, 0.8635, 0.8855], ["O", 0.3895, 0.4848, 0.4546], ["O", 0.6129, 0.1413, 0.7107], ["O", 0.9184, 0.3704, 0.4988], ["Si", 0.6413, 0.0676, 0.3029], ["La", 0.3874, 0.744, 0.5301], ["Si", 0.4786, 0.4225, 0.4282], ["O", 0.4324, 0.4955, 0.6412], ["O", 0.0866, 0.1576, 0.8155], ["O", 0.1016, 0.7115, 0.394], ["O", 0.1622, 0.6777, 0.5679], ["Si", 0.2114, 0.9693, 0.6571], ["La", 0.6292, 0.731, 0.654], ["O", 0.8633, 0.9081, 0.6156], ["O", 0.6188, 0.866, 0.7345], ["O", 0.4498, 0.7825, 0.6194], ["La", 0.5747, 0.3833, 0.7914], ["La", 0.7109, 0.786, 0.2426], ["La", 0.2059, 0.594, 0.6464], ["O", 0.1837, 0.0944, 0.6783], ["O", 0.2685, 0.4806, 0.5615], ["O", 0.2104, 0.6352, 0.4655], ["O", 0.8008, 0.0324, 0.8249], ["O", 0.849, 0.6739, 0.2354], ["O", 0.4336, 0.8143, 0.8041], ["Si", 0.8708, 0.3938, 0.8386], ["O", 0.6565, 0.4313, 0.7088], ["O", 0.8211, 0.1417, 0.6237], ["O", 0.6138, 0.5551, 0.3959], ["La", 0.8128, 0.8358, 0.7907], ["O", 0.5712, 0.3946, 0.4711], ["O", 0.6144, 0.9343, 0.2682], ["La", 0.1468, 0.3918, 0.4734], ["O", 0.545, 0.6232, 0.5548], ["O", 0.7257, 0.3354, 0.8763], ["La", 0.2206, 0.059, 0.7739], ["O", 0.6658, 0.8104, 0.4043], ["La", 0.7176, 0.7177, 0.4854], ["O", 0.2112, 0.139, 0.2533], ["O", 0.8637, 0.6153, 0.4728], ["La", 0.3722, 0.7397, 0.2867], ["O", 0.3728, 0.6304, 0.7268], ["O", 0.9242, 0.9962, 0.2614], ["O", 0.4567, 0.6555, 0.2223], ["O", 0.0023, 0.1404, 0.5275], ["O", 0.6257, 0.9021, 0.4995], ["O", 0.1276, 0.613, 0.2838], ["La", 0.7798, 0.4073, 0.4283], ["O", 0.7864, 0.7453, 0.7141], ["O", 0.3724, 0.3057, 0.7444], ["La", 0.5463, 0.9554, 0.4191], ["O", 0.401, 0.2882, 0.3913], ["Si", 0.0464, 0.0735, 0.4792], ["O", 0.1904, 0.0724, 0.4906], ["Si", 0.9477, 0.1746, 0.8131], ["O", 0.6011, 0.1785, 0.5767], ["La", 0.307, 0.1229, 0.3292], ["O", 0.568, 0.6534, 0.796], ["O", 0.0769, 0.2111, 0.3201], ["O", 0.2237, 0.5127, 0.8231], ["Si", 0.4117, 0.4792, 0.5773], ["La", 0.5995, 0.0563, 0.791], ["Si", 0.6388, 0.6912, 0.3615], ["O", 0.529, 0.6651, 0.317], ["O", 0.2862, 0.9283, 0.7024], ["O", 0.1224, 0.4753, 0.3868], ["La", 0.1746, 0.698, 0.7985], ["La", 0.5199, 0.0084, 0.6421], ["La", 0.927, 0.546, 0.5559], ["O", 0.9774, 0.5555, 0.8464], ["O", 0.0366, 0.8245, 0.7776], ["La", 0.8561, 0.2994, 0.6916], ["La", 0.898, 0.6233, 0.7044], ["La", 0.1144, 0.8269, 0.4725], ["O", 0.9316, 0.9175, 0.4582], ["Si", 0.198, 0.6405, 0.4027], ["Si", 0.0706, 0.1457, 0.2625], ["O", 0.945, 0.2973, 0.849], ["O", 0.4868, 0.0347, 0.324], ["O", 0.1003, 0.9486, 0.3526], ["O", 0.7893, 0.7542, 0.3313], ["O", 0.9504, 0.2184, 0.7531], ["O", 0.9697, 0.8044, 0.5464], ["O", 0.7853, 0.3527, 0.784], ["O", 0.056, 0.8341, 0.6431], ["La", 0.4622, 0.3017, 0.6596], ["O", 0.8595, 0.4683, 0.3451], ["La", 0.0378, 0.1556, 0.6185], ["O", 0.4031, 0.3288, 0.5699], ["La", 0.2126, 0.3901, 0.7488], ["O", 0.4443, 0.1414, 0.8068], ["O", 0.3517, 0.7422, 0.378], ["La", 0.9192, 0.0031, 0.3656], ["O", 0.3635, 0.9295, 0.4831], ["La", 0.7647, 0.1379, 0.5306], ["La", 0.9909, 0.3811, 0.3084], ["La", 0.4404, 0.1664, 0.5143], ["O", 0.9465, 0.4929, 0.6386], ["O", 0.0834, 0.5691, 0.729], ["O", 0.0582, 0.27, 0.229], ["O", 0.7446, 0.0963, 0.3521], ["O", 0.8021, 0.6437, 0.6179], ["O", 0.7286, 0.2142, 0.2677], ["Si", 0.9218, 0.8033, 0.6042], ["La", 0.9802, 0.7022, 0.3159], ["O", 0.638, 0.1697, 0.4607], ["O", 0.0574, 0.1741, 0.4312], ["Si", 0.4931, 0.7326, 0.7677], ["O", 0.1079, 0.3532, 0.6662], ["O", 0.3231, 0.0373, 0.6105], ["H", 0.0517, 0.2618, 0.192], ["H", 0.4084, 0.61, 0.1908], ["H", 0.8736, 0.6484, 0.2043], ["H", 0.7084, 0.2023, 0.2312], ["H", 0.8476, 0.9417, 0.8923], ["H", 0.1675, 0.4593, 0.8524], ["H", 0.7354, 0.3433, 0.9118], ["H", 0.8666, 0.8265, 0.9191]]}, "structure_after_r2scan": {"lattice_angstrom": [[11.0, 0.0, 0.0], [-5.5, 9.526, 0.0], [0.0, 0.0, 25.966]], "sites_fractional": [["Mo", 0.2174, 0.6369, 0.0604], ["S", 0.885, 0.3034, 0.0006], ["S", 0.8831, 0.3032, 0.1203], ["Mo", 0.3838, 0.97, 0.0598], ["S", 0.0509, 0.6368, 0.0002], ["S", 0.0508, 0.6367, 0.1209], ["Mo", 0.2173, 0.1364, 0.0602], ["S", 0.8858, 0.8036, 0.001], ["S", 0.8837, 0.8041, 0.12], ["Mo", 0.384, 0.4699, 0.0604], ["S", 0.0508, 0.1372, 0.9998], ["S", 0.0507, 0.1353, 0.1202], ["Mo", 0.5499, 0.8032, 0.06], ["S", 0.2172, 0.4699, 0.0003], ["S", 0.2178, 0.4704, 0.1206], ["Mo", 0.5502, 0.3031, 0.0601], ["S", 0.217, 0.9698, 0.9999], ["S", 0.2181, 0.9704, 0.1206], ["Mo", 0.7171, 0.6362, 0.0598], ["S", 0.3836, 0.3032, 0.0], ["S", 0.3837, 0.3029, 0.1205], ["Mo", 0.8838, 0.9707, 0.06], ["S", 0.5501, 0.6364, 0.9999], ["S", 0.5523, 0.6373, 0.12], ["Mo", 0.7167, 0.1365, 0.0603], ["S", 0.3832, 0.8028, 0.9997], ["S", 0.3838, 0.8044, 0.1201], ["Mo", 0.8844, 0.4705, 0.0604], ["S", 0.5505, 0.1366, 0.9999], ["S", 0.5499, 0.1365, 0.1204], ["Mo", 0.0519, 0.8036, 0.0606], ["S", 0.7174, 0.4695, 0.9999], ["S", 0.7168, 0.4699, 0.1202], ["Mo", 0.0511, 0.3032, 0.0605], ["S", 0.7167, 0.9704, 0.9999], ["S", 0.7165, 0.9692, 0.1205], ["O", 0.8128, 0.8402, 0.8881], ["O", 0.381, 0.5093, 0.4549], ["O", 0.5945, 0.1788, 0.7155], ["O", 0.9045, 0.3801, 0.4979], ["Si", 0.6212, 0.0818, 0.3027], ["La", 0.3743, 0.7622, 0.5292], ["Si", 0.4537, 0.4364, 0.4232], ["O", 0.4417, 0.519, 0.6423], ["O", 0.0615, 0.1037, 0.8114], ["O", 0.0741, 0.7042, 0.3886], ["O", 0.1751, 0.7082, 0.5757], ["Si", 0.2033, 0.007, 0.6566], ["La", 0.6348, 0.7653, 0.646], ["O", 0.8332, 0.9039, 0.5878], ["O", 0.5649, 0.8736, 0.7219], ["O", 0.4501, 0.8048, 0.6166], ["La", 0.5895, 0.3607, 0.783], ["La", 0.6837, 0.7932, 0.2438], ["La", 0.2023, 0.5962, 0.6451], ["O", 0.1594, 0.1077, 0.689], ["O", 0.2697, 0.5025, 0.563], ["O", 0.1745, 0.6418, 0.4684], ["O", 0.789, 0.0186, 0.812], ["O", 0.8089, 0.6662, 0.2339], ["O", 0.415, 0.8009, 0.8047], ["Si", 0.8677, 0.3492, 0.8494], ["O", 0.7174, 0.4722, 0.7101], ["O", 0.779, 0.1193, 0.636], ["O", 0.5959, 0.5695, 0.394], ["La", 0.8143, 0.8244, 0.787], ["O", 0.5333, 0.3803, 0.4609], ["O", 0.591, 0.9443, 0.2695], ["La", 0.1368, 0.4048, 0.4776], ["O", 0.5434, 0.6482, 0.5553], ["O", 0.7336, 0.2868, 0.8909], ["La", 0.2161, 0.0356, 0.7746], ["O", 0.6444, 0.826, 0.401], ["La", 0.696, 0.7302, 0.4839], ["O", 0.1804, 0.131, 0.2476], ["O", 0.834, 0.6243, 0.469], ["La", 0.3491, 0.7525, 0.2916], ["O", 0.3291, 0.6216, 0.7282], ["O", 0.8946, 0.0016, 0.2538], ["O", 0.4308, 0.6854, 0.2149], ["O", 0.9954, 0.1633, 0.5337], ["O", 0.6085, 0.9246, 0.4983], ["O", 0.1058, 0.6166, 0.2831], ["La", 0.7591, 0.4161, 0.4293], ["O", 0.8211, 0.819, 0.7032], ["O", 0.4073, 0.3067, 0.7326], ["La", 0.5291, 0.9752, 0.4206], ["O", 0.3637, 0.3189, 0.3809], ["Si", 0.0252, 0.0945, 0.4824], ["O", 0.1772, 0.1047, 0.486], ["Si", 0.9466, 0.1551, 0.8067], ["O", 0.5951, 0.205, 0.5829], ["La", 0.2773, 0.1358, 0.3282], ["O", 0.5664, 0.6685, 0.7772], ["O", 0.06, 0.2047, 0.3179], ["O", 0.2132, 0.466, 0.8156], ["Si", 0.4135, 0.5023, 0.5786], ["La", 0.5848, 0.0433, 0.7903], ["Si", 0.6178, 0.7037, 0.3598], ["O", 0.5063, 0.6701, 0.3145], ["O", 0.2449, 0.9186, 0.6963], ["O", 0.1104, 0.4801, 0.388], ["La", 0.1542, 0.6489, 0.8004], ["La", 0.5115, 0.0206, 0.6488], ["La", 0.9488, 0.5756, 0.5493], ["O", 0.9723, 0.5122, 0.8572], ["O", 0.0248, 0.8, 0.7802], ["La", 0.8585, 0.326, 0.6974], ["La", 0.9348, 0.678, 0.6924], ["La", 0.0983, 0.862, 0.4544], ["O", 0.9095, 0.9376, 0.4615], ["Si", 0.1756, 0.6436, 0.405], ["Si", 0.0441, 0.1444, 0.259], ["O", 0.9517, 0.2597, 0.8538], ["O", 0.4669, 0.0485, 0.3246], ["O", 0.0803, 0.9551, 0.3622], ["O", 0.7692, 0.7695, 0.3294], ["O", 0.9725, 0.2295, 0.7509], ["O", 0.9925, 0.8199, 0.536], ["O", 0.7772, 0.3027, 0.796], ["O", 0.0522, 0.8945, 0.6299], ["La", 0.5234, 0.3444, 0.6491], ["O", 0.8375, 0.4706, 0.3422], ["La", 0.9922, 0.1316, 0.6288], ["O", 0.4217, 0.3626, 0.5673], ["La", 0.2305, 0.369, 0.7352], ["O", 0.4352, 0.1268, 0.8112], ["O", 0.3318, 0.7503, 0.3824], ["La", 0.8951, 0.0133, 0.3695], ["O", 0.3406, 0.9477, 0.4764], ["La", 0.7502, 0.1554, 0.5344], ["La", 0.9737, 0.384, 0.3123], ["La", 0.4222, 0.1775, 0.516], ["O", 0.9438, 0.4965, 0.6318], ["O", 0.0453, 0.5571, 0.7276], ["O", 0.0379, 0.2777, 0.2285], ["O", 0.7319, 0.1184, 0.3501], ["O", 0.8144, 0.6635, 0.6081], ["O", 0.7047, 0.2237, 0.2646], ["Si", 0.9202, 0.8223, 0.5882], ["La", 0.9485, 0.6965, 0.3141], ["O", 0.6232, 0.1848, 0.4657], ["O", 0.0181, 0.1892, 0.4347], ["Si", 0.4697, 0.7341, 0.7593], ["O", 0.1004, 0.353, 0.662], ["O", 0.3326, 0.0941, 0.6181], ["H", 0.9985, 0.2602, 0.1945], ["H", 0.3776, 0.5854, 0.2092], ["H", 0.8114, 0.6067, 0.2073], ["H", 0.6804, 0.2045, 0.2288], ["H", 0.8056, 0.9243, 0.889], ["H", 0.1532, 0.4047, 0.8425], ["H", 0.7551, 0.3347, 0.9234], ["H", 0.8696, 0.8459, 0.9176]]}, "definitions": "The barrier for holes is the channel's valence edge less the insulator's, and that for electrons is the insulator's conduction edge less the channel's. By our own rule, the glass's valence edge passes over one filled level for every 20 anions, which in oxides usually puts it 0.2 to 0.7 eV under the highest, and with nitrogen can put it further. Its conduction edge passes over up to as many empty levels that are spread over fewer than ten atoms.", "run_times": ["r²SCAN and HSE06 on the channel in our DFT code, 2 runs (3 to 12 atoms): 8 to 30 s each on 16 vCPUs (AMD EPYC, Intel Xeon).", "melt, quench and vibrations of the glass with PET-MAD, 6 runs (98 atoms): 1,743 to 2,119 s each on 4 vCPUs (AMD EPYC).", "r²SCAN relaxation of the glass in our DFT code, 6 runs (98 atoms): 202 to 848 s each on 16 vCPUs (AMD EPYC, Intel Xeon).", "levels of the glass in our DFT code, once with HSE06 and twice with dielectric-dependent PBE0, 6 runs (98 atoms): 207 to 514 s each on 16 vCPUs (AMD EPYC).", "melt and quench of the film with PET-MAD, 16 runs (118 atoms): 1,985 to 2,770 s each on 4 vCPUs (AMD EPYC).", "relaxation of the sheet on the film with PET-MAD and D3, 16 runs (154 atoms): 447 to 1,553 s each on 4 vCPUs (AMD EPYC).", "r²SCAN+rVV10 relaxation of the stack in our DFT code, 16 runs (154 atoms): 77 to 162 s each on 16 vCPUs (AMD EPYC, Intel Xeon)."]}